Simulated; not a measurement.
{"formula": "TbPtSi", "space_group": "Pnma", "property": "electric field gradients and quadrupole couplings", "method": {"name": "r²SCAN", "program": "our DFT code", "known_error": "These runs use's own PAW data, which differ from the ground state's."}, "notes": ["The gradients are for atoms at rest. Vzz is the tensor's principal value of largest size.", "Spin–orbit coupling is left out, which can move the gradients at and beside Pt. In our tests it moved some heavy elements' by next to nothing, and Bi's in Bi₂Se₃ by over half.", "We haven't compared a gradient at Pt with measurement, so the known error doesn't cover it.", "In our tests on five metals of lanthanides with 4f in the core, each relaxed in both codes, our DFT code's and VASP's gradients at atoms other than the lanthanide and Pt differed by up to a quarter, and small ones and their asymmetries by more.", "The remaining notes are on the crystal's structure and ground state.", "A real form can lie above another if it is made at high pressure or temperature. DFT can also misrank two forms, as r²SCAN puts rutile above anatase, and hcp Co above bcc.", "Tb is calculated as trivalent, with its 4f electrons held in the core, so their moment and levels are left out. Its PAW file is pslibrary's, regenerated with an added f projector that was set by agreement with VASP.", "The ground state's values with spin–orbit coupling are our DFT code's without it, plus the changes that VASP finds in r²SCAN, since our DFT code can't add it with our PAW files that hold 4f electrons in the core."], "caution": "Some of these results are doubtful; see the notes after them.", "values": {"sites": {"Tb": {"Vzz_1e21_V_per_m2": null}, "Pt": {"Vzz_1e21_V_per_m2": 15.6, "asymmetry": 0.35, "Vzz_axis": "towards a neighbouring Si"}, "Si": {"Vzz_1e21_V_per_m2": 2.59, "asymmetry": 0.1}}}, "structure": {"cell": {"a": 7.037, "b": 4.285, "c": 7.445}, "sites": [["Tb", "4c", 0.004, 0.25, 0.201], ["Pt", "4c", 0.3005, 0.25, 0.9154], ["Si", "4c", 0.1861, 0.25, 0.5877]], "relaxed_in": "r²SCAN", "starting_structure": "a calculated one from the Materials Project"}, "ground_state": {"method": "r²SCAN", "program": "our DFT code", "energy_above_hull_meV_per_atom": 11, "magnetic_order_without_4f_moments": "none"}, "notes_on_the_results": {"notes": ["In 10²¹ V/m², Vzz comes out as +2.11 (asymmetry 0.06) at Tb. That isn't given as a value, since the 4f electrons are frozen as a round shell, which leaves out their own gradient.", "By Löwdin's projections in our DFT code, Pt's d orbitals hold 8.92 electrons, and dxy + dx²−y² − (dxz + dyz)/2 − dz² is −0.04, with z along the axis of Vzz. These counts move charge from anions to cations, so they compare only between sites with like neighbours, and to about 0.03 electron. A positive imbalance makes Vzz more positive, but uneven p orbitals, which aren't counted, often outweigh it.", "The gradient at Pt is what is left of large parts that cancel.", "At Si, a coarser mesh of k-points may change the gradient by up to a quarter, or by 0.04 × 10²¹ V/m² where it is small.", "The remaining notes are on the crystal's structure and ground state.", "The crystal lies 11 meV per atom above another structure of this formula, one from Alexandria in space group Imm2."]}, "run_times": {"this_property": ["Our DFT code, r²SCAN single point with electric field gradients (12 atoms, 840 k-points): 91 s on 4 vCPUs (Intel Xeon).", "Our DFT code, r²SCAN single point with electric field gradients on a coarser k-mesh as a check (12 atoms, 400 k-points): 73 s on 4 vCPUs (Intel Xeon).", "Our DFT code, r²SCAN single point (12 atoms, 400 k-points): 13 s on 16 vCPUs (AMD EPYC).", "Together these used 14 vCPU-minutes."]}}